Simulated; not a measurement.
{"formula": "ScF3", "space_group": "Pm-3m", "property": "the elastic constants, and the bulk, shear and Young's moduli", "method": {"name": "small strains, starting from the crystal as relaxed in PBE+D3", "program": "our DFT code", "run_in": "PBE+D3", "as_run": ["Our DFT code strained the relaxed crystal, in PBE+D3."], "in_general": "The cell is strained slightly along each independent direction, its atoms are relaxed, and the elastic constants are read from the stresses, in the ground state's own method and magnetic order. The moduli are Hill's means for a dense polycrystal at 0 K. They say how a perfect crystal gives at first, and nothing of when it yields or breaks. Our DFT code, VASP or ABINIT gives the forces and stresses, and our own scripts fit the constants to them. Outside our DFT code they also relax the atoms, and they correct VASP's stress for its cutoff."}, "notes": ["Our DFT code strained the relaxed crystal, in PBE+D3."], "caution": "Some of these results are doubtful; see the notes after them.", "values": {"bulk_modulus_in_GPa": 92, "shear_modulus_in_GPa": 41, "Young's_modulus_in_GPa": 108}, "structure": {"cell": {"a": 4.049}, "sites": [["Sc", "1a", 0, 0, 0], ["F", "3d", 0.5, 0, 0]], "relaxed_in": "PBE+D3", "starting_structure": "a measured one from the Crystallography Open Database"}, "notes_on_the_results": {"notes": ["Elastic constants in GPa (atoms relaxed under strains of about 1%): C₁₁ = 241, C₁₂ = 17.5, C₄₄ = 18.1.", "A polycrystal, by Hill's mean: bulk modulus 91.9 GPa, shear modulus 41.4 GPa, Young's modulus 108 GPa, Poisson's ratio 0.30. The crystal is so anisotropic that the mean is only a rough guide, since Reuss's and Voigt's bounds put the shear modulus between 27.3 and 55.5 GPa."]}, "run_times": {"this_calculation": ["Our DFT code, PBE+D3 relaxation in a fixed cell for the elastic constants, 2 runs (4 atoms, 256 k-points, 1 step): 2 s each on 4 vCPUs (Intel Xeon)."]}}